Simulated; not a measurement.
{"material": "amorphous Ge₈Se₉₂", "nominal_atomic_percent": {"Ge": 8.0, "Se": 92.0}, "how_its_cells_were_made": "A learned potential (a NEP) cooled 6 melts of about 100 atoms (starting temperature 1200 K) at 0.7 K/ps, under 0.3 GPa, and another, PET-MAD, annealed them. VASP, in r²SCAN+rVV10 without spin, then relaxed each glass's atoms and volume at 0 K. The melts were cooled under a load, which was chosen to bring six trial glasses near their measured densities. So fast a quench leaves more disorder than a real glass has, and the composition may really crystallise or unmix.", "cell": "Number 5 of 6. One cell's values scatter about the glass's.", "atoms_in_the_cell": {"Ge": 8, "Se": 92}, "structure": {"method": "A learned potential's quench, last relaxed in r²SCAN+rVV10 by our DFT code.", "cubic_cell_side_angstrom": 14.552, "positions_angstrom": {"Ge": [[4.26, 5.67, 10.47], [13.49, 5.63, 1.18], [6.61, 2.59, 12.28], [9.23, 12.38, 7.12], [10.74, 11.89, 2.68], [12.72, 13.46, 9.36], [11.78, 7.5, 11.9], [9.13, 7.6, 10.32]], "Se": [[0.88, 2.7, 0.35], [11.68, 2.13, 10.52], [0.7, 0.02, 5.4], [8.69, 6.46, 8.25], [12.38, 4.3, 14.07], [0.82, 3.29, 7.04], [13.74, 6.43, 11.07], [8.44, 14.39, 13.65], [4.6, 14.26, 9.14], [10.95, 9.1, 10.33], [14.04, 7.77, 0.26], [9.45, 2.43, 6.7], [0.94, 12.49, 13.69], [5.89, 2.34, 6.94], [13.05, 6.56, 4.77], [7.15, 8.84, 10.79], [7.54, 10.7, 7.19], [1.18, 4.77, 1.47], [6.91, 2.08, 2.19], [13.89, 10.44, 11.12], [1.73, 1.08, 7.16], [11.42, 11.47, 6.89], [2.5, 7.49, 4.91], [9.92, 6.0, 11.92], [8.97, 3.89, 4.92], [9.77, 1.77, 13.48], [1.52, 14.28, 12.29], [12.44, 14.54, 14.14], [10.72, 6.17, 7.18], [9.11, 13.8, 9.06], [9.33, 7.13, 1.37], [12.07, 5.22, 3.06], [11.15, 0.54, 1.5], [5.44, 12.18, 9.82], [1.2, 3.98, 4.82], [11.25, 7.9, 5.48], [6.49, 11.13, 13.44], [10.7, 12.81, 10.48], [6.26, 0.13, 7.41], [12.07, 13.77, 3.2], [3.85, 12.42, 0.91], [1.78, 8.18, 2.78], [8.62, 12.06, 3.8], [13.64, 0.82, 10.45], [7.02, 0.28, 11.83], [7.17, 7.3, 5.72], [3.85, 9.56, 7.5], [7.19, 9.77, 0.76], [4.54, 3.4, 13.16], [5.65, 0.73, 3.63], [3.25, 7.54, 11.51], [13.88, 11.02, 4.24], [12.09, 3.74, 8.87], [0.97, 11.59, 2.64], [8.1, 3.4, 13.94], [4.15, 5.91, 8.11], [4.31, 6.8, 0.43], [2.56, 6.45, 13.48], [6.22, 7.25, 3.55], [8.1, 10.79, 11.83], [7.13, 3.54, 10.18], [11.8, 2.58, 6.86], [9.06, 2.4, 3.08], [5.91, 12.31, 2.15], [4.04, 0.12, 0.24], [8.93, 13.87, 5.26], [13.58, 7.28, 8.85], [3.35, 3.56, 11.15], [2.14, 0.43, 3.47], [3.87, 14.31, 12.49], [2.54, 10.98, 6.13], [0.63, 13.89, 2.12], [14.38, 3.59, 13.02], [8.51, 9.22, 5.55], [3.67, 8.79, 1.52], [1.05, 8.39, 8.5], [1.26, 10.53, 12.44], [11.98, 8.57, 14.05], [8.21, 7.97, 14.06], [4.18, 12.5, 5.52], [3.18, 5.25, 4.63], [5.26, 11.04, 3.97], [1.82, 6.1, 8.13], [7.65, 5.8, 2.38], [3.71, 10.62, 9.59], [14.38, 11.74, 9.23], [4.49, 2.21, 5.01], [12.13, 9.97, 3.08], [10.08, 11.71, 0.39], [12.22, 12.14, 14.09], [12.27, 13.68, 7.03], [6.59, 5.68, 11.03]]}}, "density": {"method": "The volume that VASP's r²SCAN+rVV10 gave after the learned potential's quench.", "known_error": "It was about 4% under the measured density in 32 chalcogenide glasses and films.", "g_per_cm3": 4.23}, "thermal_conductivity": {"method": "Calculated by the harmonic theory of Allen and Feldman, in r²SCAN+rVV10 without spin, by our plane-wave PAW DFT code. That relaxed the cell's atoms again at its volume, to 0.003 eV/Å, and found its force constants by perturbation theory, at 300 eV and Γ. They were interpolated to 4×4×4 wavevectors, with the long-ranged forces of the Born charges. A mode's diffusivity sums its couplings to the others by the heat flux, and we gave that sum's delta function a Gaussian's standard deviation of 0.36 meV, which is four spacings of the lower half of the modes. The modes have Bose–Einstein statistics, and the structure is frozen at every temperature. Anharmonicity, the long free paths of sound waves, any electrons' heat and a film's interfaces are left out.", "known_error": "It usually reads low, and it failed its check on changes. For about 35 chalcogenide glasses and films at room temperature, it gave a median of about 0.75 of the measured value, and 0.6 to 1.15 for eight in ten. Most bulk selenides read about 0.7, as did Ge₂Sb₂Te₅, the best-measured film, while one laboratory's films and two Te-rich glasses mostly read high. It followed the changes among bulk Ge–Ga–Se glasses, but among like tellurides it did worse than assuming none. Other temperatures are unchecked, and many such glasses soften or crystallise below 600 K.", "cautions": ["Some of these results are doubtful; see the notes after them."], "at_300_k_w_per_m_k": 0.124, "along_x_y_and_z_at_300_k_w_per_m_k": [0.12, 0.111, 0.143], "by_temperature_w_per_m_k": {"100 K": 0.115, "150 K": 0.12, "200 K": 0.123, "250 K": 0.124, "300 K": 0.124, "400 K": 0.125, "500 K": 0.125, "600 K": 0.125}, "notes_on_the_results": {"cautions": ["In this cell, some interpolated modes away from Γ are imaginary, and are left out."]}}, "dielectric_response": {"method": "Perturbation theory in r²SCAN+rVV10 by our DFT code, on one shifted k-point, with the ions' part from the harmonic modes at Γ. One soft mode can dominate that part in a cell.", "known_error": "These weren't checked against measurements, and defect levels in a quenched cell's gap can inflate them. In 99 chalcogenide cells the electronic constant was a median 6% above that of a method in VASP, and the static one 9%.", "electronic_dielectric_constant": 6.89, "static_dielectric_constant": 8.4, "mean_born_charges_e": {"Ge": 2.28, "Se": -0.2}}, "run_times": ["r²SCAN+rVV10 relaxation, perturbation theory with a field and Allen–Feldman sums in our DFT code (100 atoms): 1,132 s on 16 vCPUs (AMD EPYC)."]}